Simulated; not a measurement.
{"formula": "Rb4IrO4", "space_group": "C2/m", "property": "orbital make-up of the electronic states", "method": {"name": "r²SCAN, with Löwdin's projections of the states", "program": "our DFT code", "known_error": "In our tests on 61 crystals, our DFT code and VASP agreed within 0.05 eV on a centre and 1 point on a share nine times in ten, but another choice of orbitals often changes a share by 10 to 60% of itself, and typically moves a centre by 0.1 eV, or by 0.3 for an early metal's d and 0.7 for a metal's p."}, "notes": ["Our DFT code projects the states on free atoms' orbitals, made orthogonal by Löwdin's method, and our own script averages over energy, so counts and shares are approximate.", "A shell's centre is the mean energy of the middle 80% of its filled states, over all its element's atoms, and its marks are the means around their 10% and 90% points. Its count includes its share of the bonds, so a formally empty shell has one too.", "What a shell has below the lowest energy that is counted, as in the 2s bands of N, O and F, is left out, so its count can be short.", "Energies are from the valence-band top, and states are counted down to −12 eV, or −17 for Rb 4p. A shell may have gaps between its marks, so its centre is a mean and needn't be a level. Weight in a distant band can pull a mark far out, and the centre too.", "The shares of the highest filled and the lowest empty state are means over any states that are degenerate with them. Those within 0.3 eV can differ, since a flatter band nearby can outweigh that state.", "The rest of the states lies in shells that aren't named, such as most elements' outer s, or in no orbital, as between the atoms. Most metals' empty p shells aren't projected on, so their neighbours' counts and shares take in part of that weight.", "These states are calculated without spin–orbit coupling, which would split Ir 5d and Rb 4p.", "The remaining notes are on the crystal's structure and ground state.", "The magnetic orders were compared without spin–orbit coupling, which is strong on Ir, and can change which is lowest.", "r²SCAN can choose the wrong magnetic order, or give one to a crystal that really has none."], "caution": "The crystal's structure or ground state is in some doubt; see the notes after the results.", "values": {"filled_shells": {"Rb 4p": {"electrons_per_atom": 5.9, "centre_eV": -11.47, "lower_mark_eV": -12.0, "upper_mark_eV": -11.0}, "Ir 5d": {"electrons_per_atom": 6.7, "centre_eV": -3.82, "lower_mark_eV": -5.9, "upper_mark_eV": -0.5}, "O 2p": {"electrons_per_atom": 5.1, "centre_eV": -2.91, "lower_mark_eV": -5.5, "upper_mark_eV": -1.1}}, "shares_within_0.3_eV_of_the_valence_band_top_percent": {"O 2p": 53, "Ir 5d": 41, "the rest": 6}, "shares_within_0.3_eV_of_the_conduction_band_bottom_percent": {"Ir 5d": 51, "O 2p": 42, "the rest": 6}, "shares_of_the_highest_filled_state_percent": {"O 2p": 55, "Ir 5d": 41, "the rest": 5}, "shares_of_the_lowest_empty_state_percent": {"Ir 5d": 52, "O 2p": 39, "the rest": 9}}, "structure": {"cell": {"a": 9.687, "b": 6.519, "c": 6.38, "beta": 106.66}, "sites": [["Rb", "4i", 0.1904, 0, 0.5906], ["Rb", "4i", 0.3792, 0, 0.1456], ["Ir", "2a", 0, 0, 0], ["O", "8j", 0.1072, 0.2074, 0.1919]], "relaxed_in": "r²SCAN", "starting_structure": "a calculated one, made by putting other elements into a structure from the Materials Project or the Crystallography Open Database and relaxing it with the learned potential PET-OMat"}, "ground_state": {"method": "r²SCAN", "program": "our DFT code", "energy_above_hull_meV_per_atom": 0, "magnetic_order": "antiferromagnetic"}, "notes_on_the_results": {"notes": ["The highest energy at which Rb 4p holds most of the states is −10.87 eV, and the next band begins 4.75 eV above that.", "The remaining notes are on the crystal's structure and ground state.", "An estimate puts this formula's other structure higher. It rests on a stored DFT result in ABINIT's r²SCAN, shifted by a fit to the scale of our DFT code's r²SCAN. Only the shift depends on a structure that a learned potential relaxed.", "Without a U, the gap in r²SCAN of a compound with moments on an open d shell can be several times too narrow."]}, "run_times": {"this_property": ["Our DFT code, r²SCAN single point with density of states (18 atoms, 60 k-points, 540-point k-mesh for the density of states, spin-polarised): 4.3 min on 16 vCPUs (Intel Xeon)."]}}